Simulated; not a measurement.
{"formula": "CaAgGe", "space_group": "Imm2", "property": "optical response and colour of a metal", "method": {"name": "r²SCAN", "program": "dft", "known_error": "In our tests on 21 metals, its reflectance near 633 nm missed the measured one by 4 percentage points in the median, but by 19 to 28 in copper, TiN and AuAl₂, and in an earlier test by 38 in VN."}, "notes": ["The spectrum is that of independent particles, without local fields or spin–orbit coupling. The free electrons' damping isn't calculated, but taken as 0.1 eV. The transitions between bands are smeared by 0.1 eV, and their lifetimes, which would smooth peaks and dips, are left out.", "A reflectance is a flat surface's at normal incidence, and the colour is that of its mirror reflection in daylight. They and ε are means over polarisations. The film is free-standing and has that mean ε, and the sunlight is AM1.5G. The sphere is far smaller than the wavelength, and a value for a range is a mean over photon energy.", "r²SCAN puts the filled d bands of Ag too high, so any transitions from them begin too low, in a true metal by some tenths of an eV.", "The lowest plasmon is taken as the first energy at which ε₁ rises through zero with an ε₂ under 2, or under 5 if that zero is sharp. The strongest peak of energy loss can lie far higher. Over 8 eV ε₁ often grazes zero, so the plasmon can be many eV wide, and another zero could have counted. Its energy hasn't been tested against measurement."], "caution": "The crystal's structure or ground state is in some doubt; see the notes after the results.", "values": {"unscreened_plasma_energy_of_free_electrons_eV": 3.11, "least_unscreened_plasma_energy_over_polarisations_eV": 2.91, "polarisation_of_plasmon_and_onset": "along b", "lowest_plasmon_eV": 12.09, "interband_onset_eV": 0.34, "reflectance_percent": {"450 nm": 58, "550 nm": 53, "633 nm": 47, "650 nm": 46}, "permittivity_at_633_nm": {"ε1": 19, "ε2": 17}, "interband_ε2": {"0.5 eV": 18, "0.75 eV": 11, "1 eV": 6.5, "1.25 eV": 7.8, "1.5 eV": 9.6, "2 eV": 19, "3 eV": 16, "5 eV": 5.4}, "colour_CIELAB": {"L*": 77, "a*": -2, "b*": -5, "C*": 6}, "sunlight_absorbed_by_an_opaque_piece_percent": 53, "daylight_through_a_10_nm_film_percent": 17, "width_of_hyperbolic_range_eV": 0.0, "absorption_of_a_small_sphere_in_water_um2_per_um3": {"400 to 700 nm": 9.9, "700 to 1350 nm": 4.1}, "mean_interband_ε2_from_800_to_2500_nm": 9.9}, "structure": {"cell": {"a": 4.606, "b": 7.011, "c": 7.926}, "sites": [["Ca", "2a", 0, 0, 0], ["Ca", "2b", 0, 0.5, 0.0602], ["Ag", "4d", 0, 0.2212, 0.3661], ["Ge", "4d", 0, 0.3065, 0.6979]], "relaxed_in": "r²SCAN", "starting_structure": "a calculated one from the Open Quantum Materials Database"}, "ground_state": {"method": "r²SCAN", "program": "dft", "energy_above_hull_meV_per_atom": 8, "magnetic_order": "none"}, "notes_on_the_results": {"notes": ["The free electrons' plasma energy is 3.11 eV (3.1 along a, 3.4 along b and 2.9 along c). The plasmon is given for light polarised along b, where the crystal conducts best. That polarisation's ε₁ first rises through zero at 0.74 eV, but with an ε₂ of 4.8 that is too damped to count as a plasmon. With such a loss a zero counts only if its width is under a fifth of its energy, and this one's width is 0.17 eV, which depends on the assumed damping. The lowest zero that is sharp, or has little loss, is the plasmon at 12.09 eV.", "Up to 8 eV, the mean ε₂ of the transitions between bands has local peaks of 19 at 0.6 eV and 25 at 2.4 eV. For light polarised along b, the ε₂ of the transitions between bands first reaches 1 at 0.34 eV. A clear window, in which it stays under 1 just above the plasmon, is looked for only where the plasmon lies under 5 eV.", "At 633 nm, by axis, ε is 13 + 15i along a, 30 + 24i along b and 15 + 13i along c. Depending on the polarisation, it reflects 44% along a, 54% along b and 43% along c, a contrast of 11 points.", "Between 0.5 and 5 eV, a small sphere of it in water absorbs with its most prominent peak at 0.87 eV, where its cross-section for each volume is 7.2 μm² per μm³ and ε is −1.1 + 8.4i for the polarisation that absorbs most. By 5 eV that cross-section has risen further, to 99. The sphere's plasmon needs ε₁ near −3.5 and a small ε₂.", "From 2.26 eV to 2.76 eV, ε₁ is negative for one polarisation and positive for another, and that is the widest of several such stretches. But to count as hyperbolic it has to be larger in size than ε₂ in both, and no such range is 0.05 eV wide. Within that stretch it comes nearest at 2.54 eV, where ε is 6.9 + 23i along a, −7.0 + 24i along b and 8.2 + 28i along c.", "The remaining notes are on the crystal's structure and ground state.", "The crystal lies 8 meV per atom above another structure of this formula, one from the Materials Project in space group Pnma."]}, "run_times": {"this_property": ["r²SCAN single point with independent-particle optics (6 atoms, 576 k-points, 288-point k-mesh for the optics, 91 bands, k·p interpolation between the k-points): 1.8 min on 4 vCPUs (Intel Xeon)."]}}